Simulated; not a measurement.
{"formula": "Co5NiPt6", "space_group": "Immm", "property": "Bader charges", "method": {"name": "r²SCAN, with Bader's analysis of the density", "program": "our DFT code", "known_error": "In our tests on over 100 crystals, our DFT code's and VASP's mean charges of an element differed by 0.01 e in the median, and by about 0.3 e at most, in perchlorates, where our DFT code's match a calculation with all the electrons."}, "notes": ["A Bader charge is not an oxidation state: in a salt it's usually smaller, and in an alloy it also counts how the atoms share the space.", "Our own script averages the atoms' charges, and gives any maximum of the density on a bond between two like atoms of a non-metal or metalloid to those atoms.", "Electrons between the atoms, as in an electride, count as an atom's unless the density has a maximum there.", "The values leave out spin–orbit coupling.", "The remaining notes are on the crystal's structure and ground state.", "r²SCAN puts the magnetic metals Cr, Fe and Co too low in energy beside many of their compounds, so one that has been made can seem unstable, most of all where that element is among its competing phases.", "r²SCAN can give a metal moments that are too large, or that the real one lacks, and can choose the wrong order."], "values": {"mean_charges_e": {"Co": 0.59, "Ni": 0.37, "Pt": -0.56}, "mean_basin_volumes_Å3": {"Co": 10.0, "Ni": 10.2, "Pt": 16.7}}, "structure": {"cell": {"a": 3.824, "b": 7.408, "c": 11.318}, "sites": [["Co", "2a", 0, 0, 0], ["Co", "4i", 0, 0, 0.3309], ["Co", "4j", 0.5, 0, 0.1663], ["Ni", "2d", 0.5, 0, 0.5], ["Pt", "4h", 0, 0.2484, 0.5], ["Pt", "8l", 0, 0.2507, 0.1667]], "relaxed_in": "r²SCAN", "starting_structure": "a calculated one from the Alexandria database"}, "ground_state": {"method": "r²SCAN", "program": "our DFT code", "energy_above_hull_meV_per_atom": 3, "magnetic_order": "ferromagnetic"}, "run_times": {"this_property": ["Our DFT code, r²SCAN single point with Bader charges (12 atoms, 648 k-points, spin-polarised): 66 s on 16 vCPUs (AMD EPYC)."]}}